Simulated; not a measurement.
{"formula": "C6H9N5O4", "space_group": "P-1", "property": "relaxed structure and formation energy", "method": {"name": "r²SCAN+rVV10", "program": "dft", "known_error": "On molecular and organic crystals with hydrogen in our tests, none with a Hubbard U, it put 14 formation energies 0.1 eV per atom below their measured enthalpies, and made volumes 5% too small, on average. Its competing phases and elements may have used any of our builds. Put on one zero, their energies agreed within 0.13 meV per atom in nine of ten, but about one magnetic run in fifty ended in another state."}, "notes": ["The hull is built from a list of measured and predicted phases of these elements, in the same method. Most of those were relaxed by a learned potential and then loosely by DFT, which in a few left the potential's cell as it was.", "The formation energy leaves out zero-point energy, which matters with so much hydrogen, and in our tests those of compounds rich in N–H bonds lay 0.06 to 0.19 eV per atom below their measured enthalpies.", "The cohesive energy is relative to free atoms, and not to free molecules.", "An organic compound can lie far above the hull and still keep, since its bonds change only over high barriers.", "The groups are judged by their atoms' distances, and leave out bonds to metals.", "A label such as C1 counts that element's sites, in the structure's order.", "The formation energy is relative to graphite, H₂ molecules, O₂ molecules and N₂ molecules.", "Our list of phases has no other structure of this formula, so none was compared.", "In a crystal of molecules, the gap in r²SCAN+rVV10 was typically 35 to 45% narrower than by G₀W₀ in our tests."], "values": {"formation_energy_eV_per_atom": -0.505, "energy_above_hull_meV_per_atom": 95, "cohesive_energy_eV_per_atom": 4.78, "band_gap_eV": 3.6, "gap_is_direct": false, "least_direct_gap_eV": 3.67, "density_g_per_cm3": 1.68, "volume_Å3_per_atom": 8.86, "magnetic_order": "none", "covalent_groups_of_non_metals_per_formula_unit": {"C4H8N5": 1, "C2HO4": 1}, "dimensions_of_bonding": 0, "is_polar": false, "nearest_neighbours_Å": {"H–N": 1.02, "H–O": 1.05, "C–H": 1.09, "C–O": 1.22, "C–N": 1.31}, "neighbours": {"C1": "3 H at 1.09 Å and 1 C at 1.48 Å", "C2": "2 N at 1.31 and 1.35 Å and 1 C at 1.48 Å", "C3 and C4": "3 N at 1.32 to 1.37 Å", "C5 and C6": "2 O at 1.22 to 1.30 Å (126 to 127° apart) and 1 C at 1.55 Å", "H1, H3 and H4": "1 C at 1.09 Å", "H2": "1 O at 1.05 Å, facing 1 O at 1.44 Å (O–H···O 176°)", "H5 and H8": "1 N at 1.02 to 1.03 Å, facing 1 N at 1.90 to 1.96 Å (N–H···N 176 to 178°)", "H6": "1 N at 1.05 Å, facing 1 O at 1.66 Å (N–H···O 172°)", "H7 and H9": "1 N at 1.02 Å, facing 1 O at 1.93 to 1.97 Å (N–H···O 142 to 162°)", "O1": "1 H at 1.05 Å and 1 C at 1.30 Å", "O2, O3 and O4": "1 C at 1.22 to 1.26 Å", "N1": "1 H at 1.05 Å and 2 C at 1.35 and 1.37 Å (C–N–C 120°)", "N2 and N4": "2 C at 1.31 to 1.37 Å (116 to 117° apart)", "N3 and N5": "2 H at 1.02 to 1.03 Å (118 to 120° apart) and 1 C at 1.32 Å"}, "lowest_mixture_of_other_formulas": [{"formula": "NH4CH2O2N", "space_group": "Ibam", "share_of_atoms": 0.401, "formation_energy_eV_per_atom": -0.731, "structure_is_from": "the Materials Project"}, {"formula": "NH4HCO3", "space_group": "Pccn", "share_of_atoms": 0.312, "formation_energy_eV_per_atom": -0.965, "structure_is_from": "the Materials Project"}, {"formula": "C", "share_of_atoms": 0.182}, {"formula": "N2", "space_group": "P4_2/mnm", "share_of_atoms": 0.104, "formation_energy_eV_per_atom": -0.047, "structure_is_from": "the Materials Project"}], "energy_above_that_mixture_meV_per_atom": 95}, "measured": ["Measured at 298 K: a = 5.621 Å, b = 7.983 Å, c = 10.857 Å, α = 76.85°, β = 75.88° and γ = 75.95° (Narimani and Yamin, Acta Crystallographica E, 2012; COD 2234878). The relaxed volume is 5.7% smaller. In the measured cell, the relaxed fractional coordinates put every atom but H within 0.14 Å of its measured place, and every H within 0.27 Å. A measured place of H is often rough, above all where it was found with X-rays, which hardly see H and put it too near the atom that it is bonded to.", "Measured: volume 9.39 Å³/atom (298 K, diffraction)."], "structure": {"cell": {"a": 5.596, "b": 7.714, "c": 10.833, "alpha": 75.04, "beta": 75.27, "gamma": 73.79}, "sites": [["C", "2i", 0.0176, 0.4626, 0.2146], ["C", "2i", 0.0456, 0.4093, 0.6951], ["C", "2i", 0.0563, 0.8262, 0.368], ["C", "2i", 0.2765, 0.2989, 0.5146], ["C", "2i", 0.2936, 0.8365, 0.9168], ["C", "2i", 0.4759, 0.1991, 0.0183], ["H", "2i", 0.0105, 0.3236, 0.2698], ["H", "2i", 0.067, 0.1717, 0.0404], ["H", "2i", 0.1247, 0.4931, 0.847], ["H", "2i", 0.2035, 0.4639, 0.1528], ["H", "2i", 0.1799, 0.0209, 0.4118], ["H", "2i", 0.2522, 0.7131, 0.2031], ["H", "2i", 0.3189, 0.9689, 0.2576], ["H", "2i", 0.4233, 0.6, 0.5927], ["H", "2i", 0.5189, 0.2225, 0.351], ["O", "2i", 0.0953, 0.7958, 1.0004], ["O", "2i", 0.2992, 0.125, 0.0882], ["O", "2i", 0.307, 0.8954, 0.7996], ["O", "2i", 0.4789, 0.2968, 0.907], ["N", "2i", 0.0995, 0.7126, 0.2826], ["N", "2i", 0.1332, 0.1791, 0.5288], ["N", "2i", 0.2116, 0.9355, 0.3478], ["N", "2i", 0.2354, 0.4186, 0.5955], ["N", "2i", 0.4693, 0.3086, 0.4146]], "relaxed_in": "r²SCAN+rVV10", "before_relaxation": {"source": "a measured one from the Crystallography Open Database", "space_group": "P-1", "cell": {"a": 5.621, "b": 7.983, "c": 10.857, "alpha": 76.85, "beta": 75.88, "gamma": 75.95}, "sites": [["C", "2i", 0.007, 0.4732, 0.2103], ["C", "2i", 0.0507, 0.4039, 0.6978], ["C", "2i", 0.053, 0.8268, 0.3654], ["C", "2i", 0.272, 0.2996, 0.5166], ["C", "2i", 0.3009, 0.8356, 0.9155], ["C", "2i", 0.4732, 0.1965, 0.0184], ["H", "2i", 0.0078, 0.3558, 0.2574], ["H", "2i", 0.024, 0.178, 0.036], ["H", "2i", 0.1178, 0.4952, 0.842], ["H", "2i", 0.1685, 0.4796, 0.156], ["H", "2i", 0.1827, 0.0064, 0.3983], ["H", "2i", 0.233, 0.721, 0.2103], ["H", "2i", 0.3206, 0.9415, 0.2771], ["H", "2i", 0.4494, 0.613, 0.5922], ["H", "2i", 0.4898, 0.2428, 0.3623], ["O", "2i", 0.1016, 0.8014, 0.997], ["O", "2i", 0.2902, 0.1344, 0.0886], ["O", "2i", 0.3189, 0.8862, 0.8004], ["O", "2i", 0.4868, 0.2793, 0.9072], ["N", "2i", 0.0937, 0.7162, 0.28], ["N", "2i", 0.1307, 0.1808, 0.5306], ["N", "2i", 0.2025, 0.9376, 0.3446], ["N", "2i", 0.2349, 0.416, 0.5983], ["N", "2i", 0.4589, 0.3111, 0.4175]]}}, "notes_on_the_results": {"notes": ["DFT reaches this structure both by itself and after a learned potential has taken the relaxation's first steps. No distortion of lower symmetry was looked for, except any that an order of spins or orbitals brings, so the crystal may be unstable against one.", "Its volume ends 6% smaller than in the measured structure from which it began. The calculation leaves out thermal and zero-point expansion.", "The strongest bonds, judged by their lengths, form separate C₄H₈N₅ and C₂HO₄ groups, and the shortest contact between those is H–O at 1.44 Å. That joins two of one kind of part, and not parts of different kinds. Between atoms other than H it is O–O at 2.49 Å.", "The relaxed crystal is itself among the listed phases, and the Materials Project or the COD lists a sample in its space group.", "No moments survive from a start with parallel spins.", "The band gap is indirect, from the zone-boundary point k = (0.5, 0.5, 0) to the zone-boundary point k = (0, 0, 0.5). The least direct gap lies at the zone-boundary point k = (0.5, 0, 0.5). Here k is in the reciprocal axes of the conventional cell."]}, "run_times": {"relaxation_and_ground_state": ["The learned potential PET-MAD, first guess at the structure, which DFT may not use (48 atoms): 22 s on 4 vCPUs (Intel Xeon).", "r²SCAN+rVV10 single point, 2 runs (48 atoms, 24 k-points, spin-polarised): 10 to 11 s each on 16 vCPUs (AMD EPYC).", "r²SCAN+rVV10 relaxation, 5 runs (48 atoms): from 10 s (24 k-points, 2 steps) to 23 s (24 k-points, 14 steps) on 16 vCPUs (AMD EPYC), summing to 91 s.", "r²SCAN+rVV10 single point with band energies, 2 runs (48 atoms, 24 k-points): 19 s (bands at 75 k-points) and 35 s (bands at 115 k-points) on 16 vCPUs (AMD EPYC).", "Together these used 46 vCPU-minutes."]}}